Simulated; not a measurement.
{"formula": "Pt8Al2Si", "space_group": "C2/m", "property": "electric field gradients and quadrupole couplings", "method": {"name": "r²SCAN", "program": "dft", "known_error": "These runs use's own PAW data, which differ from the ground state's."}, "notes": ["The gradients are for atoms at rest. Vzz is the tensor's principal value of largest size. A coupling is the size of eQVzz/h, for the isotope's tabulated quadrupole moment Q (Stone, IAEA, INDC(NDS)-0833, 2021). A site's number counts its element's sites in the structure's order.", "Spin–orbit coupling is left out, which can move the gradients at and beside Pt. In our tests it moved some heavy elements' by next to nothing, and Bi's in Bi₂Se₃ by over half."], "caution": "Some of these results are doubtful; see the notes after them.", "values": {"sites": {"Pt1": {"Vzz_1e21_V_per_m2": -4.74, "asymmetry": 0.44, "Vzz_axis": "towards a neighbouring Si"}, "Pt2": {"Vzz_1e21_V_per_m2": 8.29, "asymmetry": 0.62, "Vzz_axis": "along a (towards a neighbouring Si)"}, "Pt3": {"Vzz_1e21_V_per_m2": -5.69, "asymmetry": 0.72, "Vzz_axis": "along b"}, "Pt4": {"Vzz_1e21_V_per_m2": -5.79, "asymmetry": 0.91, "Vzz_axis": "at 78° to its shortest bond (to Si)"}, "Al": {"Vzz_1e21_V_per_m2": 2.54, "asymmetry": 0.43, "isotope": "27Al", "quadrupole_coupling_size_MHz": 9.02, "highest_NQR_line_MHz": 2.62}, "Si": {"Vzz_1e21_V_per_m2": -1.23, "asymmetry": 0.32}}}, "structure": {"cell": {"a": 16.145, "b": 3.956, "c": 5.442, "beta": 106.44}, "sites": [["Pt", "4i", 0.1061, 0, 0.4179], ["Pt", "4i", 0.1446, 0, 0.9596], ["Pt", "4i", 0.2808, 0, 0.6987], ["Pt", "4i", 0.479, 0, 0.2449], ["Al", "4i", 0.3191, 0, 0.2745], ["Si", "2a", 0, 0, 0]], "relaxed_in": "r²SCAN", "starting_structure": "a calculated one from the Alexandria database"}, "ground_state": {"method": "r²SCAN", "program": "dft", "energy_above_hull_meV_per_atom": 68, "magnetic_order": "none"}, "notes_on_the_results": {"notes": ["By Löwdin's projections in the DFT code, Pt2's d orbitals hold 9.02 electrons, and dxy + dx²−y² − (dxz + dyz)/2 − dz² is +0.04, with z along the axis of Vzz; Pt3's d orbitals hold 9.06 electrons, and dxy + dx²−y² − (dxz + dyz)/2 − dz² is +0.01, with z along the axis of Vzz; Pt4's d orbitals hold 9.02 electrons, and dxy + dx²−y² − (dxz + dyz)/2 − dz² is −0.07, with z along the axis of Vzz. These counts move charge from anions to cations, so they compare only between sites with like neighbours, and to about 0.03 electron. A positive imbalance makes Vzz more positive, but uneven p orbitals, which aren't counted, often outweigh it.", "The gradient at Pt1, Pt2, Pt3 and Pt4 is what is left of large parts that cancel.", "At Al and Si, a coarser mesh of k-points may change the gradient by up to a quarter, or by 0.04 × 10²¹ V/m² where it is small.", "We haven't compared a gradient at Pt1, Pt2, Pt3 and Pt4 with measurement, so the known error doesn't cover it.", "Where the asymmetry is near 1, Vzz's sign and axis say little."]}, "run_times": {"this_property": ["r²SCAN single point with electric field gradients (11 atoms, 1,296 k-points): 45 s on 16 vCPUs (Intel Xeon).", "r²SCAN single point with electric field gradients on a coarser k-mesh as a check (11 atoms, 630 k-points): 40 s on 4 vCPUs (Intel Xeon).", "r²SCAN single point (11 atoms, 630 k-points): 16 s on 16 vCPUs (AMD EPYC).", "Together these used 19 vCPU-minutes."]}}